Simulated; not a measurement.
{"material": "amorphous As₈Se₉₂", "family": "infrared chalcogenide glasses", "design": {"base": "Se", "second": "As", "second_percent": 8, "third": null, "third_percent": 0, "fourth": null, "fourth_percent": 0}, "nominal_atomic_percent": {"As": 8.0, "Se": 92.0}, "method": "One cell of this glass, which learned potentials quenched from the melt and DFT then relaxed. One cell's values scatter about the glass's. The melts were cooled under a load, which was chosen to bring six trial glasses near their measured densities. So fast a quench leaves more disorder than a real glass has, and the composition may really crystallise or unmix. VASP then calculated the cells in r²SCAN+rVV10 at one k-point, without spin. A cell counts as relaxed if no force is over 0.15 eV/Å. A learned potential proposes how the ions follow a strain or a field, and directions in which it slides are pinned. That can leave one cell's modulus a fifth too high. The moduli are Voigt's averages, an upper bound. Neighbours are counted within 0.4 Å of the sum of their covalent radii but not across four-membered rings, and their means are over the atoms. The mean bond length averages each kind of bond's median. The formation energy is from the elements' crystals and molecules, whose runs had their own cutoff and k-meshes, with no correction. The electrons' responses are plain r²SCAN's. The spectrum is of independent electrons on a finer mesh, with the empty bands raised by HSE06's shift. Tauc's line is fitted where α is 100,000 to 400,000 per cm. The index is at 1550 nm, from that spectrum alone. The index leaves out the defects' absorption, below the Tauc gap or under 0.25 eV in r²SCAN. A nearly gapless cell's index can be a fifth from the others'.", "check_against_measurements": {"summary": "Against measurements on chalcogenide films and glasses, this method's mean error, and its root-mean-square error in a change, were: density 3% low and 4% (32 cases, and 1 with no value); Young's modulus 14% low and 20% (32 cases); index 7% high and 11% (18 cases); dielectric constant κ 4% high and 24% (8 cases, and 2 with no value); Tauc gap 22% low and 29% (27 cases). Over amorphous materials of all sorts, they were 1% high and 2% for 50 bond lengths, and 1% high and 13% for 53 coordination numbers. Between like materials the Tauc gap did no better than predicting no change. There were too few cases to judge dielectric constant κ. No formation energy or thermal conductivity was compared.", "properties": {"density": {"bar": "met", "least_change_taken_as_resolved": "10%"}, "Young's modulus": {"bar": "missed, with an error in a change of 20%, against a bar of 13% and 44% for predicting no change", "least_change_taken_as_resolved": "22%"}, "refractive index": {"bar": "missed, with an error in a change of 11%, against a bar of 3.5% and 22% for predicting no change", "least_change_taken_as_resolved": "13%"}, "mean bond length": {"bar": "missed, with an error in a change of 2.7% among films, against a bar of 2% and 22% for predicting no change", "least_change_taken_as_resolved": "4%"}, "mean coordination number": {"bar": "missed, with an error in a change of 13% (15% among films), against a bar of 10% and 69% for predicting no change", "least_change_taken_as_resolved": "17%"}}, "failed": {"Tauc gap, between like materials": "an error in a change of 29%, against a bar of 9% and 24% for predicting no change"}}, "atoms_in_the_cell": {"As": 8, "Se": 92}, "density_g_per_cm3": 4.243, "youngs_modulus_gpa": 11.69, "mean_coordination": 2.08, "mean_bond_length_angstrom": 2.372, "formation_energy_ev_per_atom": 0.068, "static_dielectric_constant": 9.271, "refractive_index": 2.693, "tauc_gap_ev": 1.486, "bulk_modulus_gpa": 11.313, "shear_modulus_gpa": 4.402, "electronic_dielectric_constant": 7.195, "hse06_gap_between_levels_at_gamma_ev": 1.386, "failures": [], "structure_from_the_learned_potential": {"cubic_cell_side_angstrom": 14.543, "positions_angstrom": {"As": [[2.655, 3.598, 9.428], [7.5, 10.948, 5.323], [0.061, 8.659, 2.028], [8.657, 4.738, 9.082], [14.482, 2.647, 12.343], [0.405, 4.965, 14.401], [4.36, 6.942, 13.176], [10.997, 7.832, 6.574]], "Se": [[9.535, 12.249, 0.55], [5.79, 11.752, 6.921], [8.192, 13.674, 13.774], [2.654, 5.525, 6.261], [7.787, 1.136, 0.401], [6.156, 7.663, 11.693], [0.027, 4.858, 3.23], [11.704, 5.693, 7.494], [13.709, 1.159, 3.348], [14.047, 10.539, 8.058], [6.31, 5.223, 1.191], [14.301, 1.178, 8.3], [11.039, 7.107, 10.741], [2.885, 4.024, 11.816], [14.082, 11.871, 0.851], [10.308, 14.476, 2.994], [5.365, 8.585, 2.504], [12.056, 0.906, 1.713], [2.597, 12.3, 9.492], [5.109, 8.161, 6.305], [5.762, 7.912, 8.527], [10.429, 3.951, 0.028], [7.719, 12.801, 3.941], [11.899, 9.075, 11.62], [0.246, 3.378, 9.212], [3.874, 13.851, 12.244], [5.301, 13.887, 2.241], [3.373, 9.068, 13.639], [7.969, 8.78, 8.455], [1.039, 9.241, 6.919], [6.78, 11.621, 9.884], [4.103, 10.29, 6.225], [2.034, 7.225, 1.902], [7.389, 5.701, 12.098], [2.697, 0.244, 4.662], [9.556, 5.775, 1.229], [11.014, 12.428, 5.757], [2.963, 3.263, 6.275], [2.664, 2.471, 4.01], [4.96, 14.153, 4.618], [13.222, 3.247, 4.281], [11.455, 10.816, 10.083], [5.251, 10.472, 13.147], [14.526, 10.635, 13.244], [12.874, 6.516, 9.329], [7.893, 8.926, 14.503], [3.24, 1.267, 9.503], [8.042, 10.755, 1.593], [6.719, 4.567, 6.086], [10.177, 12.217, 11.459], [3.267, 8.44, 3.502], [8.235, 11.026, 11.77], [4.327, 2.393, 14.516], [0.047, 13.196, 11.449], [4.453, 12.423, 14.081], [7.815, 13.491, 9.026], [2.658, 9.982, 10.053], [9.845, 8.769, 3.425], [14.457, 7.688, 5.525], [0.585, 9.346, 10.813], [13.228, 5.642, 1.454], [2.499, 6.37, 11.739], [10.514, 1.371, 8.85], [6.319, 6.494, 3.121], [4.012, 4.394, 1.089], [8.685, 2.797, 13.506], [8.267, 3.208, 7.292], [2.108, 12.731, 7.235], [13.976, 8.513, 14.234], [13.593, 4.888, 12.419], [0.277, 5.726, 6.758], [12.991, 13.986, 12.972], [9.874, 1.647, 4.509], [10.347, 3.309, 10.141], [6.924, 0.849, 10.117], [12.285, 1.731, 7.301], [12.499, 10.947, 4.679], [5.384, 1.64, 8.529], [6.678, 4.22, 10.429], [1.205, 10.793, 2.051], [11.012, 6.942, 4.342], [8.636, 7.37, 6.661], [3.55, 0.597, 1.295], [1.709, 14.414, 12.765], [0.368, 2.59, 0.207], [11.536, 10.246, 2.667], [9.424, 11.161, 6.913], [14.306, 12.695, 6.974], [8.487, 3.15, 3.332], [6.424, 2.961, 4.441], [9.851, 7.699, 14.351], [12.267, 1.564, 12.274]]}}, "structure_relaxed_by_dft": {"cubic_cell_side_angstrom": 14.546, "positions_angstrom": {"As": [[2.704, 3.242, 9.338], [7.632, 11.002, 5.302], [0.062, 8.936, 2.206], [8.493, 4.785, 9.195], [14.236, 2.409, 12.784], [0.161, 5.204, 14.386], [4.007, 6.828, 12.794], [11.205, 7.994, 6.697]], "Se": [[9.58, 12.339, 0.488], [5.885, 11.662, 6.904], [8.169, 13.682, 13.649], [3.149, 5.203, 6.183], [7.559, 1.15, 0.147], [6.008, 7.587, 11.667], [14.322, 5.047, 3.261], [11.873, 5.753, 7.371], [13.466, 1.334, 3.462], [14.285, 9.526, 8.536], [6.02, 5.153, 1.124], [14.144, 1.212, 7.854], [11.495, 6.938, 10.814], [2.696, 3.86, 11.682], [0.023, 12.376, 1.009], [10.118, 0.103, 2.894], [5.331, 8.543, 2.332], [11.99, 0.971, 1.686], [2.988, 12.433, 9.305], [5.151, 8.122, 6.115], [5.859, 7.857, 8.317], [10.283, 3.961, 0.392], [7.734, 12.898, 3.989], [12.322, 9.026, 11.375], [0.355, 2.67, 9.571], [4.011, 13.746, 12.259], [5.238, 13.819, 2.263], [2.759, 8.949, 13.118], [8.037, 8.78, 8.331], [1.343, 9.088, 6.866], [6.818, 11.598, 9.979], [4.28, 10.346, 5.872], [1.931, 7.394, 1.796], [7.063, 5.533, 12.228], [2.511, 0.021, 4.589], [9.26, 5.83, 1.323], [10.903, 12.862, 5.989], [3.072, 2.905, 6.245], [2.434, 2.288, 4.018], [4.795, 14.067, 4.616], [12.828, 3.468, 4.182], [11.292, 10.529, 9.842], [4.748, 10.282, 13.242], [0.111, 11.034, 13.634], [13.145, 6.157, 9.279], [7.837, 8.985, 0.055], [3.577, 0.996, 9.387], [8.147, 10.876, 1.617], [6.689, 4.722, 6.158], [10.228, 11.935, 11.383], [3.26, 8.516, 3.41], [8.225, 10.904, 11.866], [4.239, 2.276, 14.516], [0.27, 13.641, 11.261], [4.068, 12.308, 14.147], [7.937, 13.414, 9.1], [3.363, 10.099, 9.55], [10.275, 9.125, 3.34], [0.318, 7.459, 5.526], [1.553, 9.347, 10.798], [13.04, 5.943, 1.497], [2.355, 6.173, 11.159], [10.54, 1.563, 8.843], [6.109, 6.432, 3.066], [3.753, 4.299, 1.009], [8.732, 2.827, 13.522], [8.34, 3.376, 7.275], [1.558, 12.526, 7.433], [13.595, 9.124, 0.014], [13.356, 4.61, 12.455], [0.81, 5.502, 6.688], [13.05, 13.678, 12.792], [9.636, 1.83, 4.375], [10.276, 3.444, 10.212], [7.13, 0.851, 10.116], [12.144, 2.214, 7.218], [12.583, 11.505, 5.067], [5.668, 1.553, 8.412], [6.489, 4.1, 10.46], [1.437, 10.976, 2.265], [11.496, 7.407, 4.362], [8.874, 7.472, 6.516], [3.456, 0.45, 1.274], [1.954, 0.314, 12.468], [0.349, 2.933, 0.561], [11.872, 10.834, 2.93], [9.469, 11.323, 6.99], [14.016, 11.925, 8.296], [8.061, 3.184, 3.205], [6.179, 3.059, 4.602], [9.698, 7.633, 14.298], [12.09, 1.305, 12.634]]}}, "run_times": ["melt and quench on a learned NEP in LAMMPS, and an anneal on PET-MAD-S 1.6, 6 runs (100 atoms): 980 to 1,199 s each on 4 vCPUs (AMD EPYC, Intel Xeon).", "r²SCAN+rVV10 relaxation in VASP, 6 runs (100 atoms): 389 to 2,600 s each on 16 vCPUs (AMD EPYC, Intel Xeon).", "r²SCAN response to a field in VASP, 4 runs (100 atoms): 1,420 to 2,636 s each on 16 vCPUs (AMD EPYC, Intel Xeon).", "r²SCAN+rVV10 force constants in VASP, 4 runs (100 atoms): 351 to 512 s each on 16 vCPUs (AMD EPYC).", "r²SCAN+rVV10 elastic constants in VASP, 6 runs (100 atoms): 729 to 1,267 s each on 16 vCPUs (AMD EPYC).", "HSE06 levels in VASP, 4 runs (100 atoms): 146 to 219 s each on 16 vCPUs (AMD EPYC).", "r²SCAN optical spectrum in VASP, 4 runs (100 atoms): 452 to 950 s each on 16 vCPUs (AMD EPYC, Intel Xeon)."]}